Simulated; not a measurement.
{"material": "In on GaN(10-10)", "family": "contacts to nitride semiconductors", "design": {"semiconductor": "GaN", "face": "(10-10)", "contact": "In"}, "name": "In on GaN(10-10)", "semiconductor": "GaN", "semiconductor_face": "(10-10)", "contact": "In", "contact_structure": "body-centred tetragonal", "contact_space_group": "I4/mmm", "spin": "none, so any magnetic order is left out", "terminating_element": null, "segregated_element": null, "method": "Periodic cells of alternating semiconductor and contact, each with two interfaces and its own orientation of the contact, which takes the strain. The learned potential PET-MAD chose each cell's endings and arrangement. Our DFT code then relaxed all but the semiconductor's middle in r²SCAN (PAW, 480 eV). A barrier joins r²SCAN's Fermi level to the bulk's HSE06 band edges through the electrostatic potential in that middle, with spin–orbit coupling in the valence edge. It and the interface energy are means of the cell's two interfaces. The interface energy is against the bulk semiconductor and the strained contact, whose strain energy is the learned potential's, at the chemical potentials given, which are in the middle of any range that is left free, and against the pure element for any added atoms. That with no reservoir has each cell at the potentials that favour it least, of those that the two crystals allow. A relaxation has settled once its forces are under 0.12 eV/Å and the next step promises under 0.03 eV, or once they are under 0.35 eV/Å and two steps have gained under 0.03 eV.", "check_against_measurements": {"summary": "This method failed its comparison with measurements on such contacts. Against published electron barriers of 13 contacts on GaN and AlN, it was 1.16 eV off (root mean square), though studies of n-type and p-type layers differ by more than that among themselves. Within one study, the difference between two contacts was 1.00 eV off, which is worse than the 0.42 eV of predicting none. AlGaN₂, BN, most compounds and interface energies are unchecked. That comparison came before the search was made to favour stoichiometric faces, and a rerun of most of its cases was still worse than predicting none. The calculated gaps of GaN and AlN are 3.15 and 5.61 eV, against a measured 3.43 (Liu et al., MRS Proceedings) and 6.02 (Physical Review B 82, 075208, 2010). So these values are this method's, and aren't known to be a real contact's.", "properties": {}}, "notes": ["every interface is clean and at 0 K; the search lets the outer 3 to 4 Å of each crystal mix, which for a reactive metal can take up most or all of the contact, as that may be only 11 Å thick", "the search is short and can miss the lowest arrangement, and the barriers have no image lowering or band bending", "the k-mesh is shifted to leave out the zone's centre, so states at a band's very edge aren't sampled; a negative barrier means that the Fermi level lies in the band, and its size is rough", "VASP supplied the band edges' small steps from the k-mesh to the true extrema, and the spin–orbit shift", "in choosing the cells, any more or less N than a stoichiometric face has was priced at whichever end of the semiconductor's range of chemical potentials favours it least"], "caution": "Some of these results are doubtful; see the notes after them.", "electron_barrier_eV": 0.93, "hole_barrier_eV": 2.22, "hse06_band_gap_eV": 3.15, "interface_energy_J_per_m2": 1.2, "interface_energy_with_no_reservoir_J_per_m2": 1.2, "values_are": "means over the cells", "cells_without_a_result": 0, "barrier_standard_error_eV": 0.14, "barrier_standard_error_is": "from the 0.27 eV by which such a contact's cells usually scatter", "chemical_potentials_against_the_elements_eV": {"Ga": -0.65, "N": -0.65, "In": 0.0}, "cells": [{"contact_face": "(100)", "contact_strains_percent": [3.8, -1.7], "area_angstrom2": 33.1, "formula": "Ga32In16N32", "electron_barrier_eV": 0.77, "hole_barrier_eV": 2.39, "interface_energy_J_per_m2": 1.18, "k_mesh": [6, 6, 1], "largest_force_eV_per_angstrom": 0.068, "relaxation_settled": true, "thickest_mixed_layer_angstrom": 0.0, "contact_atoms": 16, "contact_atoms_over_3.6_angstrom_from_the_semiconductors": 8, "structure_from_the_learned_potential": {"lattice_angstrom": [[3.188, 5.194, 0.0], [-3.188, 5.194, 0.0], [1.582, 0.057, 35.213]], "species": ["In", "In", "In", "In", "In", "In", "Ga", "Ga", "N", "N", "N", "N", "Ga", "Ga", "Ga", "Ga", "N", "N", "N", "N", "Ga", "Ga", "Ga", "N", "Ga", "N", "Ga", "N", "Ga", "N", "Ga", "N", "Ga", "N", "Ga", "N", "Ga", "N", "Ga", "N", "Ga", "N", "Ga", "N", "Ga", "N", "Ga", "N", "Ga", "N", "Ga", "N", "Ga", "N", "Ga", "Ga", "N", "N", "N", "N", "Ga", "Ga", "Ga", "Ga", "N", "N", "N", "N", "Ga", "Ga", "In", "In", "In", "In", "In", "In", "In", "In", "In", "In"], "cartesian_positions_angstrom": [[-1.592, 2.932, -16.505], [1.596, 2.932, -16.506], [-0.002, 0.247, -12.804], [-0.002, 5.442, -12.804], [-1.596, 2.817, -12.255], [1.592, 2.817, -12.254], [1.594, 5.157, -10.077], [-1.595, 5.156, -10.077], [1.593, 3.236, -10.063], [-1.595, 3.236, -10.064], [-0.001, 5.836, -9.209], [-0.001, 0.642, -9.209], [-0.001, 2.594, -9.191], [0.0, 7.788, -9.191], [-0.0, 10.373, -7.335], [-0.0, 5.179, -7.335], [-0.001, 8.422, -7.353], [0.0, 3.228, -7.353], [1.594, 5.831, -6.445], [-1.595, 5.83, -6.445], [-1.594, 7.788, -6.429], [1.594, 7.788, -6.43], [1.594, 5.194, -4.589], [1.594, 3.239, -4.601], [-1.594, 5.194, -4.589], [-1.595, 3.238, -4.602], [0.0, 2.599, -3.682], [0.0, 0.642, -3.682], [0.0, 7.792, -3.682], [0.0, 5.836, -3.682], [0.0, 0.002, -1.841], [0.0, 8.433, -1.841], [0.0, 5.196, -1.841], [0.0, 3.239, -1.841], [1.594, 2.599, -0.92], [-1.594, 5.836, -0.92], [-1.594, 2.599, -0.92], [1.594, 5.836, -0.92], [-1.594, 5.196, 0.92], [-1.594, 3.239, 0.92], [1.594, 5.196, 0.92], [1.594, 3.239, 0.92], [0.0, 7.792, 1.841], [0.0, 5.836, 1.841], [0.0, 2.599, 1.841], [0.0, 0.642, 1.841], [0.0, 5.196, 3.682], [0.0, 3.239, 3.682], [0.0, 0.002, 3.682], [0.0, 8.433, 3.682], [-1.594, 2.597, 4.589], [1.594, 5.836, 4.602], [1.595, 2.597, 4.589], [-1.595, 5.836, 4.601], [1.594, 5.197, 6.43], [-1.594, 5.197, 6.43], [-1.593, 3.24, 6.444], [1.596, 3.24, 6.444], [-0.001, 0.639, 7.352], [-0.001, 5.833, 7.352], [0.002, 2.591, 7.335], [0.002, 7.785, 7.336], [-0.001, 10.398, 9.191], [-0.001, 5.204, 9.191], [0.003, 3.253, 9.208], [0.004, 8.447, 9.208], [1.591, 5.848, 10.063], [-1.597, 5.848, 10.062], [1.598, 7.768, 10.078], [-1.59, 7.768, 10.078], [1.578, 5.432, 12.254], [-1.611, 5.432, 12.253], [-0.037, 8.057, 12.804], [-0.037, 2.864, 12.803], [-1.608, 5.591, 16.506], [1.581, 5.591, 16.506], [-0.009, 8.186, 15.668], [-0.009, 2.992, 15.666], [-1.603, 5.585, 19.545], [1.585, 5.585, 19.545]]}, "structure_relaxed_in_r2scan": {"lattice_angstrom": [[3.188, 5.194, 0.0], [-3.188, 5.194, 0.0], [1.582, 0.039, 35.129]], "species": ["In", "In", "In", "In", "In", "In", "Ga", "Ga", "N", "N", "N", "N", "Ga", "Ga", "Ga", "Ga", "N", "N", "N", "N", "Ga", "Ga", "Ga", "N", "Ga", "N", "Ga", "N", "Ga", "N", "Ga", "N", "Ga", "N", "Ga", "N", "Ga", "N", "Ga", "N", "Ga", "N", "Ga", "N", "Ga", "N", "Ga", "N", "Ga", "N", "Ga", "N", "Ga", "N", "Ga", "Ga", "N", "N", "N", "N", "Ga", "Ga", "Ga", "Ga", "N", "N", "N", "N", "Ga", "Ga", "In", "In", "In", "In", "In", "In", "In", "In", "In", "In"], "cartesian_positions_angstrom": [[-1.596, 2.941, -16.326], [1.592, 2.941, -16.325], [-0.007, 0.246, -12.86], [-0.007, 5.44, -12.86], [-1.598, 2.822, -12.276], [1.591, 2.822, -12.276], [1.595, 5.163, -10.096], [-1.594, 5.163, -10.096], [1.594, 3.24, -10.064], [-1.595, 3.24, -10.064], [0.0, 5.842, -9.205], [0.0, 0.648, -9.205], [-0.0, 2.602, -9.197], [-0.0, 7.796, -9.197], [0.0, 10.377, -7.347], [0.0, 5.183, -7.347], [-0.0, 8.427, -7.344], [-0.0, 3.233, -7.344], [1.594, 5.833, -6.442], [-1.594, 5.833, -6.442], [-1.594, 7.79, -6.434], [1.594, 7.79, -6.434], [1.594, 5.193, -4.596], [1.594, 3.238, -4.596], [-1.594, 5.193, -4.596], [-1.594, 3.238, -4.596], [0.0, 2.599, -3.682], [0.0, 0.642, -3.682], [0.0, 7.792, -3.682], [0.0, 5.836, -3.682], [0.0, 0.002, -1.841], [0.0, 8.433, -1.841], [0.0, 5.196, -1.841], [0.0, 3.239, -1.841], [1.594, 2.599, -0.92], [-1.594, 5.836, -0.92], [-1.594, 2.599, -0.92], [1.594, 5.836, -0.92], [-1.594, 5.196, 0.92], [-1.594, 3.239, 0.92], [1.594, 5.196, 0.92], [1.594, 3.239, 0.92], [0.0, 7.792, 1.841], [0.0, 5.836, 1.841], [0.0, 2.599, 1.841], [0.0, 0.642, 1.841], [0.0, 5.196, 3.682], [0.0, 3.239, 3.682], [0.0, 0.002, 3.682], [0.0, 8.433, 3.682], [-1.594, 2.598, 4.597], [1.594, 5.838, 4.596], [1.594, 2.598, 4.597], [-1.594, 5.838, 4.596], [1.594, 5.2, 6.434], [-1.594, 5.2, 6.434], [-1.593, 3.243, 6.443], [1.596, 3.243, 6.443], [-0.0, 0.644, 7.345], [-0.0, 5.838, 7.345], [0.002, 2.594, 7.348], [0.002, 7.788, 7.348], [-0.001, 10.406, 9.199], [-0.001, 5.212, 9.199], [0.005, 3.257, 9.206], [0.005, 8.451, 9.206], [1.593, 5.85, 10.065], [-1.596, 5.85, 10.065], [1.6, 7.773, 10.096], [-1.589, 7.773, 10.096], [1.573, 5.438, 12.278], [-1.615, 5.438, 12.278], [-0.043, 8.055, 12.866], [-0.043, 2.861, 12.865], [-1.613, 5.582, 16.333], [1.576, 5.582, 16.333], [-0.016, 8.182, 15.747], [-0.016, 2.988, 15.746], [-1.609, 5.582, 19.389], [1.579, 5.582, 19.389]]}}, {"contact_face": "(001)", "contact_strains_percent": [6.8, -1.7], "area_angstrom2": 66.2, "formula": "Ga64In39N64", "electron_barrier_eV": 1.08, "hole_barrier_eV": 2.08, "interface_energy_J_per_m2": 1.19, "k_mesh": [4, 4, 1], "largest_force_eV_per_angstrom": 0.109, "relaxation_settled": true, "thickest_mixed_layer_angstrom": 0.0, "contact_atoms": 39, "contact_atoms_over_3.6_angstrom_from_the_semiconductors": 24, "structure_from_the_learned_potential": {"lattice_angstrom": [[6.377, 0.0, 0.0], [0.0, 10.388, 0.0], [1.374, 3.685, 38.027]], "species": ["In", "In", "In", "In", "In", "In", "In", "In", "In", "In", "In", "In", "In", "In", "N", "N", "Ga", "Ga", "Ga", "Ga", "N", "N", "N", "N", "N", "N", "Ga", "Ga", "Ga", "Ga", "N", "Ga", "Ga", "N", "Ga", "Ga", "N", "N", "N", "N", "N", "N", "Ga", "Ga", "Ga", "Ga", "Ga", "N", "Ga", "N", "Ga", "N", "Ga", "N", "Ga", "N", "Ga", "N", "Ga", "N", "Ga", "N", "Ga", "N", "Ga", "N", "Ga", "N", "Ga", "N", "Ga", "N", "Ga", "N", "Ga", "N", "Ga", "N", "Ga", "N", "Ga", "N", "Ga", "N", "Ga", "N", "Ga", "N", "Ga", "N", "Ga", "N", "Ga", "N", "Ga", "N", "Ga", "N", "Ga", "N", "Ga", "N", "Ga", "N", "Ga", "N", "Ga", "N", "Ga", "N", "Ga", "Ga", "Ga", "Ga", "N", "N", "N", "N", "N", "N", "N", "Ga", "N", "Ga", "Ga", "Ga", "Ga", "Ga", "N", "Ga", "Ga", "N", "N", "N", "N", "N", "N", "N", "Ga", "Ga", "Ga", "Ga", "In", "In", "In", "In", "In", "In", "In", "In", "In", "In", "In", "In", "In", "In", "In", "In", "In", "In", "In", "In", "In", "In", "In", "In", "In"], "cartesian_positions_angstrom": [[3.168, 5.318, -15.73], [-0.009, 5.281, -15.696], [0.002, 0.742, -15.733], [3.177, 0.719, -15.734], [4.789, 8.184, -15.366], [1.594, 8.16, -15.447], [-0.016, 0.258, -12.823], [3.174, 0.258, -12.823], [0.003, 5.373, -12.78], [3.186, 5.367, -12.808], [4.779, 7.949, -12.265], [1.594, 7.964, -12.273], [1.588, 2.79, -12.223], [4.777, 2.792, -12.226], [4.782, 8.429, -10.093], [1.594, 8.429, -10.092], [4.784, 10.353, -10.087], [1.596, 10.352, -10.084], [1.592, 5.152, -10.065], [4.783, 5.153, -10.065], [1.594, 3.236, -10.038], [4.782, 3.236, -10.039], [3.19, 0.638, -9.212], [6.378, 0.638, -9.211], [3.187, 5.839, -9.207], [6.376, 5.841, -9.203], [6.377, 7.791, -9.203], [3.188, 7.79, -9.203], [-0.0, 2.591, -9.176], [3.189, 2.59, -9.176], [6.376, 8.422, -7.364], [6.377, 10.372, -7.335], [3.189, 10.372, -7.335], [3.188, 8.421, -7.364], [3.188, 5.179, -7.33], [6.376, 5.179, -7.33], [6.376, 3.228, -7.342], [3.188, 3.228, -7.343], [1.595, 0.636, -6.447], [4.782, 0.636, -6.446], [1.594, 5.832, -6.444], [4.782, 5.832, -6.443], [4.783, 7.788, -6.434], [1.594, 7.788, -6.434], [1.594, 2.594, -6.423], [4.783, 2.593, -6.423], [4.783, -0.002, -4.588], [4.782, 8.431, -4.606], [4.783, 5.193, -4.587], [4.782, 3.238, -4.598], [1.595, -0.002, -4.588], [1.594, 8.431, -4.606], [1.595, 5.194, -4.588], [1.594, 3.239, -4.598], [3.188, 7.792, -3.682], [3.188, 5.836, -3.682], [3.188, 2.599, -3.682], [3.188, 0.642, -3.682], [6.377, 7.792, -3.682], [6.377, 5.836, -3.682], [6.377, 2.599, -3.682], [6.377, 0.642, -3.682], [6.377, 0.002, -1.841], [6.377, 8.433, -1.841], [6.377, 5.196, -1.841], [6.377, 3.239, -1.841], [3.188, 0.002, -1.841], [3.188, 8.433, -1.841], [3.188, 5.196, -1.841], [3.188, 3.239, -1.841], [4.783, 7.792, -0.92], [4.783, 5.836, -0.92], [4.783, 2.599, -0.92], [4.783, 0.642, -0.92], [1.594, 7.792, -0.92], [1.594, 5.836, -0.92], [1.594, 2.599, -0.92], [1.594, 0.642, -0.92], [1.594, 0.002, 0.92], [1.594, 8.433, 0.92], [1.594, 5.196, 0.92], [1.594, 3.239, 0.92], [4.783, 0.002, 0.92], [4.783, 8.433, 0.92], [4.783, 5.196, 0.92], [4.783, 3.239, 0.92], [6.377, 7.792, 1.841], [6.377, 5.836, 1.841], [6.377, 2.599, 1.841], [6.377, 0.642, 1.841], [3.188, 7.792, 1.841], [3.188, 5.836, 1.841], [3.188, 2.599, 1.841], [3.188, 0.642, 1.841], [3.188, 0.002, 3.682], [3.188, 8.433, 3.682], [3.188, 5.196, 3.682], [3.188, 3.239, 3.682], [6.377, 0.002, 3.682], [6.377, 8.433, 3.682], [6.377, 5.196, 3.682], [6.377, 3.239, 3.682], [1.593, 7.793, 4.588], [1.594, 5.837, 4.599], [1.595, 2.6, 4.596], [1.594, 0.644, 4.599], [4.784, 7.792, 4.588], [4.782, 5.837, 4.6], [4.783, 2.6, 4.596], [4.782, 0.644, 4.599], [1.596, 10.393, 6.425], [4.782, 10.394, 6.426], [1.595, 5.195, 6.427], [4.783, 5.195, 6.428], [1.592, 8.436, 6.438], [4.786, 8.436, 6.438], [4.783, 3.24, 6.456], [1.595, 3.24, 6.457], [6.377, 0.648, 7.34], [3.188, 0.649, 7.343], [6.377, 5.832, 7.345], [3.19, 7.782, 7.318], [3.188, 5.828, 7.348], [6.378, 7.785, 7.337], [6.378, 2.6, 7.362], [3.19, 2.6, 7.363], [6.378, 10.408, 9.166], [3.189, 10.406, 9.177], [3.189, 8.454, 9.156], [6.378, 5.199, 9.18], [3.189, 5.203, 9.189], [0.002, 8.45, 9.21], [0.001, 3.243, 9.251], [3.189, 3.249, 9.25], [4.78, 0.641, 10.07], [1.598, 0.64, 10.071], [4.791, 5.873, 10.04], [1.585, 5.873, 10.042], [1.616, 7.799, 10.07], [4.763, 7.801, 10.071], [1.598, 2.569, 10.145], [4.781, 2.57, 10.144], [4.968, 10.123, 12.116], [1.413, 10.118, 12.119], [4.781, 5.36, 12.186], [1.598, 5.363, 12.192], [3.195, 7.891, 12.737], [1.611, 2.58, 13.098], [4.832, 2.583, 13.095], [-0.008, 6.461, 14.624], [3.199, 10.512, 14.696], [0.064, 9.391, 15.458], [3.213, 7.04, 15.579], [3.18, 3.879, 15.493], [-0.007, 3.581, 15.592], [4.779, 1.34, 17.152], [4.878, 8.155, 17.994], [4.771, 5.039, 18.06], [1.588, 1.361, 17.163], [1.644, 8.142, 18.019], [1.538, 5.046, 18.057], [3.08, 2.98, 19.802], [3.182, 10.276, 19.698], [2.897, 6.717, 20.705], [-0.11, 2.975, 19.874], [-0.01, 10.305, 19.804], [-0.303, 6.719, 20.721]]}, "structure_relaxed_in_r2scan": {"lattice_angstrom": [[6.377, 0.0, 0.0], [0.0, 10.388, 0.0], [1.456, 3.551, 37.653]], "species": ["In", "In", "In", "In", "In", "In", "In", "In", "In", "In", "In", "In", "In", "In", "N", "N", "Ga", "Ga", "Ga", "Ga", "N", "N", "N", "N", "N", "N", "Ga", "Ga", "Ga", "Ga", "N", "Ga", "Ga", "N", "Ga", "Ga", "N", "N", "N", "N", "N", "N", "Ga", "Ga", "Ga", "Ga", "Ga", "N", "Ga", "N", "Ga", "N", "Ga", "N", "Ga", "N", "Ga", "N", "Ga", "N", "Ga", "N", "Ga", "N", "Ga", "N", "Ga", "N", "Ga", "N", "Ga", "N", "Ga", "N", "Ga", "N", "Ga", "N", "Ga", "N", "Ga", "N", "Ga", "N", "Ga", "N", "Ga", "N", "Ga", "N", "Ga", "N", "Ga", "N", "Ga", "N", "Ga", "N", "Ga", "N", "Ga", "N", "Ga", "N", "Ga", "N", "Ga", "N", "Ga", "N", "Ga", "Ga", "Ga", "Ga", "N", "N", "N", "N", "N", "N", "N", "Ga", "N", "Ga", "Ga", "Ga", "Ga", "Ga", "N", "Ga", "Ga", "N", "N", "N", "N", "N", "N", "N", "Ga", "Ga", "Ga", "Ga", "In", "In", "In", "In", "In", "In", "In", "In", "In", "In", "In", "In", "In", "In", "In", "In", "In", "In", "In", "In", "In", "In", "In", "In", "In"], "cartesian_positions_angstrom": [[3.195, 5.369, -15.635], [0.001, 5.378, -15.658], [0.048, 0.815, -15.687], [3.178, 0.803, -15.662], [4.736, 8.186, -15.355], [1.551, 8.136, -15.401], [-0.018, 0.308, -12.802], [3.184, 0.319, -12.772], [0.026, 5.451, -12.744], [3.195, 5.452, -12.732], [4.785, 7.994, -12.281], [1.6, 8.039, -12.289], [1.59, 2.842, -12.276], [4.788, 2.873, -12.276], [4.783, 8.434, -10.088], [1.595, 8.434, -10.08], [4.78, 10.362, -10.111], [1.598, 10.361, -10.112], [1.592, 5.158, -10.088], [4.781, 5.162, -10.101], [1.595, 3.238, -10.047], [4.784, 3.238, -10.045], [3.19, 0.645, -9.207], [6.377, 0.643, -9.216], [3.187, 5.842, -9.195], [6.375, 5.843, -9.195], [6.378, 7.792, -9.21], [3.188, 7.792, -9.21], [0.0, 2.601, -9.192], [3.19, 2.601, -9.191], [6.376, 8.427, -7.355], [6.377, 10.377, -7.355], [3.189, 10.377, -7.352], [3.189, 8.427, -7.354], [3.188, 5.184, -7.345], [6.376, 5.184, -7.345], [6.377, 3.232, -7.336], [3.188, 3.233, -7.335], [1.594, 0.638, -6.444], [4.784, 0.638, -6.443], [1.594, 5.834, -6.437], [4.782, 5.834, -6.437], [4.783, 7.79, -6.44], [1.594, 7.79, -6.441], [1.594, 2.596, -6.432], [4.783, 2.596, -6.432], [4.783, -0.001, -4.598], [4.783, 8.432, -4.598], [4.782, 5.193, -4.596], [4.783, 3.238, -4.592], [1.594, -0.001, -4.599], [1.594, 8.432, -4.599], [1.594, 5.193, -4.596], [1.594, 3.238, -4.592], [3.188, 7.792, -3.682], [3.188, 5.836, -3.682], [3.188, 2.599, -3.682], [3.188, 0.642, -3.682], [6.377, 7.792, -3.682], [6.377, 5.836, -3.682], [6.377, 2.599, -3.682], [6.377, 0.642, -3.682], [6.377, 0.002, -1.841], [6.377, 8.433, -1.841], [6.377, 5.196, -1.841], [6.377, 3.239, -1.841], [3.188, 0.002, -1.841], [3.188, 8.433, -1.841], [3.188, 5.196, -1.841], [3.188, 3.239, -1.841], [4.783, 7.792, -0.92], [4.783, 5.836, -0.92], [4.783, 2.599, -0.92], [4.783, 0.642, -0.92], [1.594, 7.792, -0.92], [1.594, 5.836, -0.92], [1.594, 2.599, -0.92], [1.594, 0.642, -0.92], [1.594, 0.002, 0.92], [1.594, 8.433, 0.92], [1.594, 5.196, 0.92], [1.594, 3.239, 0.92], [4.783, 0.002, 0.92], [4.783, 8.433, 0.92], [4.783, 5.196, 0.92], [4.783, 3.239, 0.92], [6.377, 7.792, 1.841], [6.377, 5.836, 1.841], [6.377, 2.599, 1.841], [6.377, 0.642, 1.841], [3.188, 7.792, 1.841], [3.188, 5.836, 1.841], [3.188, 2.599, 1.841], [3.188, 0.642, 1.841], [3.188, 0.002, 3.682], [3.188, 8.433, 3.682], [3.188, 5.196, 3.682], [3.188, 3.239, 3.682], [6.377, 0.002, 3.682], [6.377, 8.433, 3.682], [6.377, 5.196, 3.682], [6.377, 3.239, 3.682], [1.592, 7.79, 4.598], [1.594, 5.835, 4.599], [1.594, 2.599, 4.607], [1.594, 0.644, 4.591], [4.784, 7.79, 4.597], [4.782, 5.834, 4.599], [4.782, 2.6, 4.607], [4.782, 0.644, 4.591], [1.594, 10.394, 6.43], [4.779, 10.394, 6.429], [1.593, 5.194, 6.442], [4.78, 5.194, 6.442], [1.588, 8.434, 6.437], [4.785, 8.434, 6.437], [4.782, 3.239, 6.454], [1.592, 3.239, 6.454], [6.375, 0.647, 7.33], [3.187, 0.651, 7.33], [6.375, 5.831, 7.352], [3.186, 7.78, 7.335], [3.187, 5.829, 7.355], [6.374, 7.782, 7.356], [6.375, 2.6, 7.38], [3.187, 2.601, 7.38], [6.373, 10.409, 9.169], [3.186, 10.402, 9.176], [3.185, 8.449, 9.163], [6.374, 5.196, 9.207], [3.185, 5.202, 9.218], [-0.005, 8.446, 9.213], [-0.003, 3.241, 9.245], [3.186, 3.249, 9.243], [4.773, 0.635, 10.054], [1.597, 0.635, 10.051], [4.786, 5.868, 10.07], [1.585, 5.871, 10.071], [1.607, 7.8, 10.093], [4.761, 7.798, 10.097], [1.596, 2.571, 10.171], [4.776, 2.57, 10.173], [4.984, 10.143, 12.115], [1.396, 10.14, 12.108], [4.842, 5.428, 12.257], [1.528, 5.445, 12.263], [3.195, 7.932, 12.679], [1.574, 2.602, 12.99], [4.814, 2.597, 13.002], [-0.02, 6.446, 14.804], [3.176, 10.646, 14.503], [0.069, 9.52, 15.531], [3.202, 7.437, 15.548], [3.182, 4.421, 14.976], [0.008, 3.448, 15.388], [4.772, 1.414, 17.014], [4.854, 7.866, 18.061], [4.687, 4.774, 17.734], [1.672, 1.511, 17.054], [1.562, 7.936, 18.055], [1.542, 4.864, 17.792], [3.11, 2.893, 19.678], [3.241, 10.21, 19.474], [3.08, 6.73, 20.551], [-0.085, 3.032, 19.717], [0.048, 10.386, 19.421], [-0.125, 6.649, 20.617]]}}, {"contact_face": "(110)", "contact_strains_percent": [4.3, 3.8], "area_angstrom2": 49.7, "formula": "Ga48In31N48", "electron_barrier_eV": 0.91, "hole_barrier_eV": 2.25, "interface_energy_J_per_m2": 1.22, "rough_electron_barriers_at_the_semiconductors_upper_and_lower_faces_from_the_field_in_its_middle_eV": [0.99, 0.82], "k_mesh": [6, 4, 1], "largest_force_eV_per_angstrom": 0.087, "relaxation_settled": true, "thickest_mixed_layer_angstrom": 0.0, "contact_atoms": 31, "contact_atoms_over_3.6_angstrom_from_the_semiconductors": 20, "structure_from_the_learned_potential": {"lattice_angstrom": [[0.0, 5.194, 0.0], [-9.565, 0.0, 0.0], [1.492, 0.711, 39.18]], "species": ["In", "In", "In", "In", "In", "In", "In", "In", "In", "In", "Ga", "Ga", "Ga", "N", "N", "N", "N", "N", "N", "Ga", "Ga", "Ga", "Ga", "Ga", "N", "Ga", "N", "N", "N", "N", "N", "Ga", "Ga", "Ga", "Ga", "N", "Ga", "N", "Ga", "N", "Ga", "N", "Ga", "N", "Ga", "N", "Ga", "N", "Ga", "N", "Ga", "N", "Ga", "N", "Ga", "N", "Ga", "N", "Ga", "N", "Ga", "N", "Ga", "N", "Ga", "N", "Ga", "N", "Ga", "N", "Ga", "N", "Ga", "N", "Ga", "N", "Ga", "N", "Ga", "N", "Ga", "N", "Ga", "Ga", "Ga", "N", "N", "N", "N", "N", "N", "Ga", "Ga", "Ga", "Ga", "Ga", "Ga", "N", "N", "N", "N", "N", "Ga", "N", "Ga", "Ga", "In", "In", "In", "In", "In", "In", "In", "In", "In", "In", "In", "In", "In", "In", "In", "In", "In", "In", "In", "In", "In"], "cartesian_positions_angstrom": [[-6.261, 5.639, -15.62], [-3.836, 2.771, -15.264], [-8.648, 2.733, -15.323], [-1.491, 5.625, -15.507], [-3.16, 0.176, -12.925], [0.01, 0.181, -12.882], [-6.351, 0.202, -12.744], [-4.799, 2.755, -12.254], [-7.954, 2.756, -12.265], [-1.586, 2.739, -12.201], [-1.594, 5.16, -10.093], [-4.795, 5.157, -10.078], [-7.962, 5.156, -10.072], [-4.779, 3.234, -10.073], [-1.594, 3.243, -10.038], [-7.973, 3.234, -10.082], [-3.195, 0.642, -9.222], [-9.562, 0.643, -9.218], [-6.379, 0.642, -9.191], [-3.19, 2.594, -9.185], [0.004, 2.594, -9.186], [-6.376, 2.592, -9.194], [-3.19, 5.181, -7.341], [0.0, 5.181, -7.338], [-3.192, 3.23, -7.351], [-6.377, 5.181, -7.325], [0.004, 3.23, -7.351], [-6.377, 3.23, -7.356], [-1.595, 0.638, -6.45], [-4.781, 0.638, -6.444], [-7.974, 0.638, -6.442], [-1.594, 2.596, -6.431], [-7.969, 2.594, -6.428], [-4.783, 2.595, -6.428], [-4.781, -0.0, -4.588], [-4.783, 3.239, -4.601], [-1.594, 0.0, -4.591], [-1.594, 3.239, -4.603], [-7.972, -0.001, -4.587], [-7.971, 3.239, -4.602], [-6.377, 2.599, -3.682], [-6.377, 0.642, -3.682], [-3.188, 2.599, -3.682], [-3.188, 0.642, -3.682], [0.0, 2.599, -3.682], [0.0, 0.642, -3.682], [-3.188, 0.002, -1.841], [-3.188, 3.239, -1.841], [0.0, 0.002, -1.841], [0.0, 3.239, -1.841], [-6.377, 0.002, -1.841], [-6.377, 3.239, -1.841], [-4.783, 2.599, -0.92], [-4.783, 0.642, -0.92], [-1.594, 2.599, -0.92], [-1.594, 0.642, -0.92], [-7.971, 2.599, -0.92], [-7.971, 0.642, -0.92], [-1.594, 0.002, 0.92], [-1.594, 3.239, 0.92], [-7.971, 0.002, 0.92], [-7.971, 3.239, 0.92], [-4.783, 0.002, 0.92], [-4.783, 3.239, 0.92], [-3.188, 2.599, 1.841], [-3.188, 0.642, 1.841], [0.0, 2.599, 1.841], [0.0, 0.642, 1.841], [-6.377, 2.599, 1.841], [-6.377, 0.642, 1.841], [0.0, 0.002, 3.682], [0.0, 3.239, 3.682], [-6.377, 0.002, 3.682], [-6.377, 3.239, 3.682], [-3.188, 0.002, 3.682], [-3.188, 3.239, 3.682], [-1.592, 2.599, 4.594], [-1.596, 0.642, 4.602], [-7.972, 2.6, 4.594], [-7.97, 0.643, 4.601], [-4.782, 2.597, 4.585], [-4.783, 0.643, 4.599], [-4.782, 5.197, 6.428], [-1.596, 5.198, 6.432], [-7.968, 5.199, 6.431], [-4.782, 3.242, 6.432], [-1.589, 3.241, 6.451], [-7.974, 3.242, 6.452], [0.0, 0.641, 7.343], [-6.372, 0.643, 7.354], [-3.193, 0.643, 7.352], [-6.371, 2.595, 7.33], [-3.192, 2.595, 7.329], [0.001, 2.593, 7.36], [0.0, 5.204, 9.176], [-6.374, 5.207, 9.194], [-3.189, 5.207, 9.193], [-3.203, 3.257, 9.187], [-6.36, 3.256, 9.188], [0.002, 3.25, 9.256], [-7.981, 0.662, 10.041], [-1.585, 0.662, 10.04], [-4.781, 2.579, 10.083], [-4.782, 0.654, 10.097], [-1.624, 2.586, 10.096], [-7.94, 2.586, 10.098], [-8.038, 0.163, 12.21], [-1.528, 0.184, 12.215], [-4.789, 0.121, 12.26], [-2.981, 2.847, 12.686], [-6.582, 2.834, 12.69], [0.032, 0.854, 14.983], [-4.729, 0.803, 15.2], [-2.378, 3.009, 15.48], [-7.098, 2.98, 15.498], [-4.732, 3.465, 17.434], [-2.351, 0.476, 17.298], [0.039, 3.547, 17.282], [-7.128, 0.448, 17.287], [-7.134, 3.345, 19.662], [-4.75, 0.967, 19.412], [-2.325, 3.354, 19.657], [0.053, 1.038, 19.344], [0.027, 3.737, 21.776], [-7.172, 0.792, 21.612], [-4.732, 3.742, 21.752], [-2.357, 0.818, 21.608]]}, "structure_relaxed_in_r2scan": {"lattice_angstrom": [[0.0, 5.194, 0.0], [-9.565, 0.0, 0.0], [1.491, 0.467, 39.191]], "species": ["In", "In", "In", "In", "In", "In", "In", "In", "In", "In", "Ga", "Ga", "Ga", "N", "N", "N", "N", "N", "N", "Ga", "Ga", "Ga", "Ga", "Ga", "N", "Ga", "N", "N", "N", "N", "N", "Ga", "Ga", "Ga", "Ga", "N", "Ga", "N", "Ga", "N", "Ga", "N", "Ga", "N", "Ga", "N", "Ga", "N", "Ga", "N", "Ga", "N", "Ga", "N", "Ga", "N", "Ga", "N", "Ga", "N", "Ga", "N", "Ga", "N", "Ga", "N", "Ga", "N", "Ga", "N", "Ga", "N", "Ga", "N", "Ga", "N", "Ga", "N", "Ga", "N", "Ga", "N", "Ga", "Ga", "Ga", "N", "N", "N", "N", "N", "N", "Ga", "Ga", "Ga", "Ga", "Ga", "Ga", "N", "N", "N", "N", "N", "Ga", "N", "Ga", "Ga", "In", "In", "In", "In", "In", "In", "In", "In", "In", "In", "In", "In", "In", "In", "In", "In", "In", "In", "In", "In", "In"], "cartesian_positions_angstrom": [[-6.227, 5.744, -15.611], [-3.819, 2.859, -15.3], [-8.638, 2.864, -15.347], [-1.432, 5.767, -15.592], [-3.152, 0.145, -13.027], [-0.031, 0.169, -12.902], [-6.351, 0.183, -12.739], [-4.805, 2.754, -12.266], [-7.943, 2.772, -12.286], [-1.594, 2.731, -12.204], [-1.591, 5.167, -10.128], [-4.806, 5.155, -10.095], [-7.96, 5.151, -10.078], [-4.781, 3.229, -10.071], [-1.595, 3.24, -10.038], [-7.973, 3.226, -10.079], [-3.197, 0.639, -9.228], [-9.56, 0.64, -9.211], [-6.381, 0.641, -9.174], [-3.19, 2.594, -9.187], [0.001, 2.594, -9.187], [-6.378, 2.592, -9.19], [-3.19, 5.18, -7.357], [-0.0, 5.18, -7.348], [-3.192, 3.229, -7.342], [-6.378, 5.18, -7.326], [0.004, 3.23, -7.342], [-6.378, 3.23, -7.343], [-1.597, 0.637, -6.449], [-4.778, 0.637, -6.438], [-7.976, 0.637, -6.434], [-1.595, 2.595, -6.434], [-7.971, 2.592, -6.428], [-4.783, 2.593, -6.429], [-4.781, -0.002, -4.592], [-4.783, 3.238, -4.596], [-1.595, -0.001, -4.597], [-1.594, 3.238, -4.598], [-7.972, -0.002, -4.59], [-7.971, 3.238, -4.595], [-6.377, 2.599, -3.682], [-6.377, 0.642, -3.682], [-3.188, 2.599, -3.682], [-3.188, 0.642, -3.682], [0.0, 2.599, -3.682], [0.0, 0.642, -3.682], [-3.188, 0.002, -1.841], [-3.188, 3.239, -1.841], [0.0, 0.002, -1.841], [0.0, 3.239, -1.841], [-6.377, 0.002, -1.841], [-6.377, 3.239, -1.841], [-4.783, 2.599, -0.92], [-4.783, 0.642, -0.92], [-1.594, 2.599, -0.92], [-1.594, 0.642, -0.92], [-7.971, 2.599, -0.92], [-7.971, 0.642, -0.92], [-1.594, 0.002, 0.92], [-1.594, 3.239, 0.92], [-7.971, 0.002, 0.92], [-7.971, 3.239, 0.92], [-4.783, 0.002, 0.92], [-4.783, 3.239, 0.92], [-3.188, 2.599, 1.841], [-3.188, 0.642, 1.841], [0.0, 2.599, 1.841], [0.0, 0.642, 1.841], [-6.377, 2.599, 1.841], [-6.377, 0.642, 1.841], [0.0, 0.002, 3.682], [0.0, 3.239, 3.682], [-6.377, 0.002, 3.682], [-6.377, 3.239, 3.682], [-3.188, 0.002, 3.682], [-3.188, 3.239, 3.682], [-1.592, 2.599, 4.6], [-1.595, 0.644, 4.594], [-7.973, 2.599, 4.6], [-7.97, 0.644, 4.594], [-4.783, 2.597, 4.59], [-4.783, 0.644, 4.592], [-4.783, 5.199, 6.43], [-1.596, 5.201, 6.434], [-7.969, 5.201, 6.434], [-4.783, 3.244, 6.426], [-1.589, 3.244, 6.448], [-7.976, 3.244, 6.448], [0.0, 0.645, 7.333], [-6.372, 0.646, 7.344], [-3.193, 0.646, 7.343], [-6.373, 2.597, 7.338], [-3.193, 2.597, 7.337], [0.0, 2.595, 7.372], [0.0, 5.213, 9.18], [-6.376, 5.213, 9.197], [-3.188, 5.213, 9.197], [-3.204, 3.26, 9.182], [-6.361, 3.26, 9.183], [0.001, 3.256, 9.248], [-7.98, 0.668, 10.044], [-1.584, 0.668, 10.04], [-4.782, 2.58, 10.085], [-4.782, 0.653, 10.101], [-1.621, 2.597, 10.117], [-7.944, 2.597, 10.12], [-8.035, 0.16, 12.226], [-1.526, 0.174, 12.226], [-4.784, 0.128, 12.288], [-2.934, 2.839, 12.674], [-6.622, 2.829, 12.681], [0.024, 0.867, 14.947], [-4.739, 0.92, 15.206], [-2.342, 3.057, 15.462], [-7.148, 3.034, 15.483], [-4.74, 3.461, 17.318], [-2.375, 0.484, 17.309], [0.032, 3.533, 17.252], [-7.118, 0.465, 17.298], [-7.076, 3.338, 19.622], [-4.754, 1.023, 19.388], [-2.408, 3.335, 19.615], [0.052, 1.104, 19.342], [0.044, 3.692, 21.694], [-7.132, 0.767, 21.598], [-4.734, 3.635, 21.783], [-2.332, 0.774, 21.608]]}}, {"contact_face": "(101)", "contact_strains_percent": [7.0, 6.8], "area_angstrom2": 33.1, "formula": "Ga32In14N32", "electron_barrier_eV": 0.98, "hole_barrier_eV": 2.17, "interface_energy_J_per_m2": 1.21, "k_mesh": [6, 6, 1], "largest_force_eV_per_angstrom": 0.065, "relaxation_settled": true, "thickest_mixed_layer_angstrom": 0.0, "contact_atoms": 14, "contact_atoms_over_3.6_angstrom_from_the_semiconductors": 6, "structure_from_the_learned_potential": {"lattice_angstrom": [[3.188, 5.194, 0.0], [-3.188, 5.194, 0.0], [0.585, -2.506, 33.285]], "species": ["In", "In", "In", "In", "Ga", "Ga", "N", "N", "N", "N", "Ga", "Ga", "Ga", "Ga", "N", "N", "N", "N", "Ga", "Ga", "Ga", "N", "Ga", "N", "Ga", "N", "Ga", "N", "Ga", "N", "Ga", "N", "Ga", "N", "Ga", "N", "Ga", "N", "Ga", "N", "Ga", "N", "Ga", "N", "Ga", "N", "Ga", "N", "Ga", "N", "Ga", "N", "Ga", "Ga", "N", "N", "N", "N", "Ga", "Ga", "Ga", "Ga", "N", "N", "N", "N", "Ga", "Ga", "In", "In", "In", "In", "In", "In", "In", "In", "In", "In"], "cartesian_positions_angstrom": [[-0.037, 5.352, -12.889], [-0.015, 0.152, -12.874], [-1.608, 2.679, -12.228], [1.58, 2.747, -12.237], [-1.592, 5.157, -10.086], [1.596, 5.156, -10.082], [-1.597, 3.238, -10.07], [1.591, 3.237, -10.058], [0.002, 0.642, -9.215], [-0.0, 5.837, -9.216], [-0.001, 7.787, -9.188], [-0.002, 2.593, -9.188], [-0.001, 5.18, -7.337], [0.001, 10.374, -7.337], [0.0, 8.422, -7.355], [-0.002, 3.228, -7.354], [-1.594, 5.831, -6.446], [1.594, 5.831, -6.447], [1.594, 7.788, -6.429], [-1.594, 7.788, -6.43], [1.595, 5.194, -4.589], [1.594, 3.238, -4.603], [-1.594, 5.194, -4.588], [-1.595, 3.238, -4.602], [0.0, 2.599, -3.682], [0.0, 0.642, -3.682], [0.0, 7.792, -3.682], [0.0, 5.836, -3.682], [0.0, 0.002, -1.841], [0.0, 8.433, -1.841], [0.0, 5.196, -1.841], [0.0, 3.239, -1.841], [1.594, 2.599, -0.92], [-1.594, 5.836, -0.92], [-1.594, 2.599, -0.92], [1.594, 5.836, -0.92], [-1.594, 5.196, 0.92], [-1.594, 3.239, 0.92], [1.594, 5.196, 0.92], [1.594, 3.239, 0.92], [0.0, 7.792, 1.841], [0.0, 5.836, 1.841], [0.0, 2.599, 1.841], [0.0, 0.642, 1.841], [0.0, 5.196, 3.682], [0.0, 3.239, 3.682], [0.0, 0.002, 3.682], [0.0, 8.433, 3.682], [-1.594, 2.599, 4.589], [1.594, 5.837, 4.602], [1.595, 2.599, 4.589], [-1.594, 5.837, 4.602], [1.595, 5.198, 6.43], [-1.594, 5.197, 6.43], [1.595, 3.241, 6.446], [-1.593, 3.24, 6.446], [0.001, 0.639, 7.354], [-0.0, 5.833, 7.354], [0.001, 7.786, 7.339], [0.002, 2.592, 7.337], [0.001, 10.397, 9.189], [0.001, 5.204, 9.19], [0.002, 3.253, 9.213], [0.002, 8.446, 9.218], [-1.594, 5.851, 10.068], [1.595, 5.846, 10.06], [1.598, 7.767, 10.086], [-1.593, 7.77, 10.085], [-1.598, 5.316, 12.231], [1.599, 5.386, 12.249], [0.004, 2.805, 12.849], [-0.018, 7.985, 12.897], [1.334, 4.54, 15.363], [1.518, 7.896, 15.535], [-1.785, 6.135, 15.31], [-0.817, 4.526, 17.954], [-0.854, 7.932, 17.732], [-0.732, 0.92, 17.961]]}, "structure_relaxed_in_r2scan": {"lattice_angstrom": [[3.188, 5.194, 0.0], [-3.188, 5.194, 0.0], [0.046, -2.621, 33.231]], "species": ["In", "In", "In", "In", "Ga", "Ga", "N", "N", "N", "N", "Ga", "Ga", "Ga", "Ga", "N", "N", "N", "N", "Ga", "Ga", "Ga", "N", "Ga", "N", "Ga", "N", "Ga", "N", "Ga", "N", "Ga", "N", "Ga", "N", "Ga", "N", "Ga", "N", "Ga", "N", "Ga", "N", "Ga", "N", "Ga", "N", "Ga", "N", "Ga", "N", "Ga", "N", "Ga", "Ga", "N", "N", "N", "N", "Ga", "Ga", "Ga", "Ga", "N", "N", "N", "N", "Ga", "Ga", "In", "In", "In", "In", "In", "In", "In", "In", "In", "In"], "cartesian_positions_angstrom": [[-0.179, 5.398, -13.091], [-0.191, 0.254, -12.704], [-1.713, 2.802, -12.266], [1.5, 2.798, -12.255], [-1.587, 5.17, -10.092], [1.63, 5.167, -10.116], [-1.602, 3.248, -10.064], [1.582, 3.236, -10.051], [0.017, 0.649, -9.177], [0.02, 5.838, -9.224], [-0.006, 7.794, -9.198], [-0.009, 2.6, -9.189], [0.006, 5.186, -7.358], [0.005, 10.375, -7.34], [-0.001, 8.423, -7.341], [-0.004, 3.237, -7.338], [-1.587, 5.833, -6.438], [1.596, 5.832, -6.439], [1.593, 7.79, -6.433], [-1.596, 7.79, -6.435], [1.593, 5.192, -4.598], [1.594, 3.238, -4.594], [-1.592, 5.193, -4.598], [-1.595, 3.238, -4.592], [0.0, 2.599, -3.682], [0.0, 0.642, -3.682], [0.0, 7.792, -3.682], [0.0, 5.836, -3.682], [0.0, 0.002, -1.841], [0.0, 8.433, -1.841], [0.0, 5.196, -1.841], [0.0, 3.239, -1.841], [1.594, 2.599, -0.92], [-1.594, 5.836, -0.92], [-1.594, 2.599, -0.92], [1.594, 5.836, -0.92], [-1.594, 5.196, 0.92], [-1.594, 3.239, 0.92], [1.594, 5.196, 0.92], [1.594, 3.239, 0.92], [0.0, 7.792, 1.841], [0.0, 5.836, 1.841], [0.0, 2.599, 1.841], [0.0, 0.642, 1.841], [0.0, 5.196, 3.682], [0.0, 3.239, 3.682], [0.0, 0.002, 3.682], [0.0, 8.433, 3.682], [-1.594, 2.596, 4.599], [1.595, 5.836, 4.594], [1.594, 2.597, 4.599], [-1.594, 5.836, 4.592], [1.598, 5.195, 6.435], [-1.59, 5.195, 6.432], [1.594, 3.238, 6.44], [-1.593, 3.238, 6.441], [0.006, 0.64, 7.338], [0.004, 5.832, 7.339], [0.001, 7.784, 7.35], [-0.0, 2.591, 7.355], [0.011, 10.394, 9.19], [0.01, 5.2, 9.192], [-0.006, 3.246, 9.21], [-0.003, 8.441, 9.199], [-1.582, 5.846, 10.061], [1.608, 5.839, 10.048], [1.584, 7.77, 10.124], [-1.597, 7.772, 10.103], [-1.531, 5.348, 12.245], [1.648, 5.421, 12.252], [0.132, 2.808, 12.919], [0.113, 8.012, 12.845], [1.28, 4.545, 15.313], [1.449, 7.927, 15.505], [-1.899, 6.141, 15.287], [-0.778, 4.706, 17.871], [-0.72, 7.93, 17.672], [-0.772, 0.782, 17.883]]}}], "notes_on_the_results": {"notes": ["the learned potential has this contact's own cell up to 4% from r²SCAN's, so its choice of cells, and the strain energy that the interface energy rests on, are less sure"]}, "run_times": ["structure search with the learned potential PET-MAD, 4 runs (78 to 167 atoms): 292 to 808 s each on 16 vCPUs (AMD EPYC, Intel Xeon).", "r²SCAN relaxation in our DFT code, 4 runs (78 to 167 atoms): 166 to 226 s each on 16 vCPUs (AMD EPYC).", "r²SCAN single point in our DFT code (80 atoms): 252 s on 16 vCPUs (AMD EPYC).", "r²SCAN single point in our DFT code, 3 runs (78 to 167 atoms): 101 to 256 s each on 16 vCPUs (AMD EPYC)."]}